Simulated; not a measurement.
{"formula": "Tm2S3", "space_group": "Ia-3", "property": "relaxed structure and ground state", "method": {"name": "revPBE+D3", "program": "our DFT code", "in_general": "The crystal is relaxed with density functional theory in our DFT code, a plane-wave PAW code, using revPBE+D3, with spin. That is revPBE, a GGA functional, with the D3(BJ) correction for dispersion forces. DFT starts from a learned potential's guess (PET-MAD or PET-OMat) where that lies near the starting structure, and from the starting structure too where the guess goes far. A few collinear magnetic orders are tried wherever a moment survives, and the relaxation keeps the starting symmetry unless such an order lowers it. All this is at 0 K, for perfectly ordered crystals, without zero-point energy, spin–orbit coupling or a Hubbard U.", "caveats": ["Tm's empty 4f level may really lie below the conduction band, and narrow the gap.", "Holding 4f in the core can leave false steps in formation energy against La and Lu, which keep it in the valence. We haven't measured them in revPBE+D3. A frozen 4f shell overstates the lanthanides' contraction. In our r²SCAN tests against measured cells, insulators' volumes were typically 2% too large with Pr or Nd and 1 to 2% too small with Dy to Tm, against 0.5% too large with Y, La or Lu.", "Our PAW files hold the 4f electrons of Tm in the core, as those of a trivalent ion, so its 4f moments and levels are left out unless a method treats that shell by name."]}, "notes": ["Tm is calculated as trivalent, with its 4f electrons held in the core, so their moment and levels are left out. Its PAW file is pslibrary's, regenerated by Quantum ESPRESSO 7.5's atomic code with an added f projector that was set by agreement with VASP."], "structure": {"cell": {"a": 12.376}, "sites": [["Tm", "8a", 0, 0, 0], ["Tm", "24d", 0.2999, 0, 0.25], ["S", "48e", 0.0877, 0.1451, 0.6331]], "relaxed_in": "revPBE+D3", "starting_structure": "a measured one from the Crystallography Open Database", "before_relaxation": {"space_group": "Ia-3", "cell": {"a": 12.489}, "sites": [["Tm", "8a", 0, 0, 0], ["Tm", "24d", 0.2978, 0, 0.25], ["S", "48e", 0.0891, 0.1438, 0.6334]]}}, "values": {"volume_Å3_per_atom": 23.69, "density_g_per_cm3": 6.08, "formation_energy_eV_per_atom": -2.177, "band_gap_eV": 2.24, "least_direct_gap_eV": 2.24, "magnetic_order_without_4f_moments": "none"}, "measured": ["Measured at an unlisted temperature: a = 12.489 Å (Zhurnal Neorganicheskoi Khimii 35, 869, 1990; COD 1537163). The relaxed volume is 2.7% smaller. In the measured cell, the relaxed fractional coordinates put every atom within 0.03 Å of its measured place."], "notes_on_the_results": {"notes": ["Relaxed Tm₂S₃: space group Ia-3, 40 atoms in the primitive cell, 23.69 Å³ per atom, 6.08 g/cm³", "Neighbours: Tm1 has 6 S at 2.67 Å [TmS₆ octahedron, angles 84 to 96°]. Tm2 has 6 S (2 at 2.67 and 4 at 2.69 Å). S has 4 Tm (2 at 2.67 and 2 at 2.69 Å). The shortest Tm–Tm distance is 3.96 Å.", "Formation energy: −2.177 eV per atom, from hcp Tm (space group P6_3/mmc) and orthorhombic S₈ (space group Fddd).", "Holding 4f in the core can leave false steps in formation energy against La and Lu, which keep it in the valence. We haven't measured them in revPBE+D3. A frozen 4f shell overstates the lanthanides' contraction. In our r²SCAN tests against measured cells, insulators' volumes were typically 2% too large with Pr or Nd and 1 to 2% too small with Dy to Tm, against 0.5% too large with Y, La or Lu. Tm's empty 4f level may really lie below the conduction band, and narrow the gap.", "Magnetism: no moments survive from a start with parallel spins. Tm's 4f moment is left out, since its 4f electrons are held in the core.", "Band gap (revPBE+D3): 2.24 eV, direct, at Γ."]}, "run_times": {"this_calculation": ["The learned potential PET-OMat, first guess at the structure, which DFT may not use (40 atoms): 7 s on 4 vCPUs (Intel Xeon).", "Our DFT code, revPBE+D3 single point, 2 runs (40 atoms): 17 s (4×4×4 k-mesh) and 37 s (3×3×3 k-mesh, spin-polarised) on 4 vCPUs (AMD EPYC).", "Our DFT code, revPBE+D3 relaxation (40 atoms, 3×3×3 k-mesh, 5 steps): 23 s on 16 vCPUs (AMD EPYC).", "Our DFT code, revPBE+D3 single point with band energies (40 atoms, 3×3×3 k-mesh, bands at 8 k-points): 10 s on 16 vCPUs (AMD EPYC).", "Our DFT code, revPBE+D3 single point with band energies (40 atoms, 3×3×3 k-mesh, bands at 2 k-points): 15 s on 4 vCPUs (AMD EPYC).", "s-dftd3, D3 dispersion energies at several volumes (40 atoms): 1 s on 4 vCPUs (Intel Xeon).", "Together these used 14 vCPU-minutes."]}}